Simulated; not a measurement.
{"subject": "Segregation of S in place of Al to the Σ3 (112)[1-10] symmetric tilt boundary of NiAl (CsCl type)", "series": ["Guests in place of Al at the Σ3 (112)[1-10] symmetric tilt boundary of NiAl (CsCl type), in which the guest changes", "S in place of Al at the grain boundaries of NiAl (CsCl type), in which the boundary changes"], "method": "Plane-wave PAW r²SCAN, at a cutoff of 480 eV, with no spin–orbit coupling, zero-point energy or entropy. The periodic cell has 176 sites and one guest for every 0.80 nm² of the boundary, 9.5 Å from its images. Its size is fixed, and its second boundary, whose atoms are held, is 13.0 Å away. The learned potential PET-MAD proposed forms at the boundary from 33 starts. r²SCAN relaxed 4 of those forms, mostly the likeliest to be lowest. The perfect crystal, in a cell of 128 sites, was searched likewise. Throughout, the perfect crystal included, the guest replaces one Al atom. It may prefer another sort of site, which isn't compared here. A guest beside a vacancy wasn't tried, and a large one may lie lower there. Relaxations ran to 0.015 eV/Å, looser than the program's default, on 5 k-points with a Gaussian smearing of 0.25 eV. Each energy is a single point on 29 k-points, at a smearing of 0.15 eV, with a search for lower electronic states, extrapolated to no smearing. In those the program solves a few k-points and interpolates to the rest, which isn't its default, and the search's trials take a coarser mesh. The other cells' meshes are about as dense. The other methods are such single points on r²SCAN's lowest structures, scaled to their own volume of NiAl: PBEsol (360 eV, lengths × 0.9993) and RPBE (360 eV, lengths × 1.0186). Neighbours are an element's atoms up to 1.25 times as far as its nearest. A Bader charge is left out where the program warned that the basins are ill-defined. A segregation energy is a form's energy less that of the guest's lowest form in the perfect crystal, so a negative one means that the boundary binds it. Whether the guest would dissolve or precipitate isn't tested.", "known_errors": "In our tests on 6 cases in conducting compounds, twice the area moved the lowest segregation energy by 0.03 eV on average (3% of the mean size, and at most 0.05 eV), and the change in the work of separation by 0.02 eV on average (2% of the mean size, and at most 0.03 eV). Harder searches on other potentials found a form over 0.05 eV lower, in the bulk or at the boundary, in 1 of 20 random cases, and on the faces in 1 of 20. The wider cells were of NiAl, RuAl and TiN, the searches were in those, ZrN and TaN, and neither had a silicide or an antisite.", "lab_check": "Too few measurements could be compared to pass or fail our segregation energies in conducting compounds. Against the only one, a loosely measured free energy in NiAl, r²SCAN bound the guest too strongly, by 438% of the measured size.", "clean_boundary": {"method": "r²SCAN", "crystal": "CsCl type", "sigma": 3, "disorientation_deg": 60.0, "energy_J_m2": 0.427, "excess_volume_A": 0.12, "work_of_separation_J_m2": 3.9, "roomiest_hole_radius_A": 1.81, "roomiest_hole_radius_in_the_bulk_A": 1.6, "repeat_in_coincidence_cells": 1, "found_by": "A search of 1,011 trials on interatomic potentials, ranked by the learned PET-MAD, varied the grains' slide, the boundary's number of atoms and its repeat, at the crystal's composition. r²SCAN relaxed the lowest candidates, and this is the lowest of those that ended soundly, or the simplest that ties with it."}, "in_the_perfect_crystal": [{"form": "in place of Al", "r²SCAN": {"site_without_the_guest": {"neighbours": "8 Ni at a mean 2.48 Å and 6 Al at a mean 2.86 Å", "Voronoi_volume_A3": 11.7}, "guest_to_neighbours_A": {"Ni": [2.27, 2.28, 2.42, 2.43, 2.45, 2.47, 2.7, 2.74], "Al": [2.77, 2.78, 2.91, 2.95, 3.06, 3.07]}, "guest_Voronoi_volume_A3": 11.6, "largest_move_of_the_host_A": 0.08, "guest_Bader_charge_e": -0.79}}], "at_the_boundary": [{"form": "in place of Al, 1.3 Å from the plane", "such_places_per_nm2": 9.96, "r²SCAN": {"site_without_the_guest": {"neighbours": "7 Ni at a mean 2.48 Å and 6 Al at a mean 2.82 Å", "Voronoi_volume_A3": 12.1}, "guest_to_neighbours_A": {"Ni": [2.22, 2.25, 2.25, 2.41, 2.46], "Al": [2.6, 2.68, 2.91, 2.91, 2.97, 2.98]}, "guest_Voronoi_volume_A3": 11.7, "largest_move_of_the_host_A": 0.19, "guest_Bader_charge_e": -0.96, "segregation_energy_eV": -0.82}}, {"form": "in place of Al, on the plane (the roomiest site)", "such_places_per_nm2": 4.98, "r²SCAN": {"site_without_the_guest": {"neighbours": "8 Ni at a mean 2.51 Å and 6 Al at a mean 2.91 Å", "Voronoi_volume_A3": 12.3}, "guest_off_that_site_A": 0.36, "guest_to_neighbours_A": {"Ni": [2.24, 2.31, 2.32, 2.32, 2.58, 2.59, 2.79], "Al": [2.66, 3.02, 3.02, 3.03, 3.2, 3.21]}, "guest_Voronoi_volume_A3": 12.2, "largest_move_of_the_host_A": 0.1, "segregation_energy_eV": -0.38}}, {"form": "in place of Al, 2.4 Å from the plane (the tightest site)", "such_places_per_nm2": 9.96, "r²SCAN": {"site_without_the_guest": {"neighbours": "8 Ni at a mean 2.48 Å and 6 Al at a mean 2.86 Å", "Voronoi_volume_A3": 11.7}, "guest_to_neighbours_A": {"Ni": [2.23, 2.26, 2.32, 2.33, 2.48, 2.48], "Al": [2.76, 2.76, 2.96, 2.98, 3.06, 3.07]}, "guest_Voronoi_volume_A3": 11.5, "largest_move_of_the_host_A": 0.12, "segregation_energy_eV": -0.11}}, {"form": "in place of Al, 3.6 Å from the plane", "such_places_per_nm2": 9.96, "r²SCAN": {"site_without_the_guest": {"neighbours": "8 Ni at a mean 2.48 Å and 6 Al at a mean 2.86 Å", "Voronoi_volume_A3": 11.7}, "guest_to_neighbours_A": {"Ni": [2.23, 2.25, 2.38, 2.43, 2.45, 2.51, 2.68, 2.74], "Al": [2.78, 2.83, 2.88, 2.93, 3.03, 3.08]}, "guest_Voronoi_volume_A3": 11.5, "largest_move_of_the_host_A": 0.09, "segregation_energy_eV": -0.01}}], "lowest_form": {"segregation_energy_eV": {"r²SCAN": -0.82, "PBEsol": -0.75, "RPBE": -0.69}, "agreement": "The methods agree on the sign. In r²SCAN, PBEsol and RPBE the boundary binds the guest. They span 0.13 eV, or 16% of the largest."}, "cohesion": {"method": "The cell is parted at a weak cut, though not the weakest, by 13 Å of vacuum, with a dipole correction, and relaxed. The change in the work of separation is the guest's energy on the faces less that in its lowest form at the boundary (Rice and Wang's measure), so a positive one strengthens it and a negative one embrittles it. This is ideal brittle parting, with no plasticity, and it matters only as far as the guest gathers there. r²SCAN relaxed 4 of the potential's forms on the faces.", "lab_check": "Too few measurements could be compared to pass or fail our changes to cohesion in conducting compounds. r²SCAN had the right sign for 0 of 2 guests that mechanical tests find to strengthen NiAl's boundaries, or for 2 of 2 with the guest left where the cut finds it. No other compound was checked.", "with_the_guest_in_its_lowest_form_on_or_just_under_either_face": {"form": "0.9 Å beyond the outermost plane of a face that ends in Al and Ni, with one Al site left empty 3.0 Å away", "r²SCAN": {"site_without_the_guest": {"neighbours": "5 Ni at a mean 2.47 Å and 3 Al at a mean 2.81 Å"}, "guest_off_that_site_A": 2.95, "guest_to_neighbours_A": {"Ni": [2.21, 2.23, 2.27], "Al": [2.48, 2.98]}, "largest_move_of_the_host_A": 0.17, "guest_Bader_charge_e": -0.87, "change_in_work_function_eV": 0.17, "segregation_energy_eV": -3.47}, "change_in_work_of_separation_eV_per_guest": {"r²SCAN": -2.65, "PBEsol": -2.19, "RPBE": -2.46}, "at_this_coverage": {"r²SCAN": {"J_m2": -0.53, "percent_of_the_clean_work": -13.5}}, "agreement": "The methods agree on the sign. In r²SCAN, PBEsol and RPBE it lowers the work of this parting, which may not be the easiest. They span 0.46 eV, or 17% of the largest."}, "with_the_guest_left_where_that_cut_finds_it": {"form": "0.9 Å beyond the outermost plane of a face that ends in Al and Ni, with one Al site left empty on the other face", "r²SCAN": {"site_without_the_guest": {"neighbours": "5 Ni at a mean 2.47 Å and 3 Al at a mean 2.81 Å"}, "guest_to_neighbours_A": {"Ni": [2.24, 2.24, 2.3], "Al": [2.49, 3.01, 3.01]}, "largest_move_of_the_host_A": 0.15, "guest_Bader_charge_e": -0.89, "change_in_work_function_eV": 0.1, "segregation_energy_eV": -3.16}, "change_in_work_of_separation_eV_per_guest": {"r²SCAN": -2.34, "PBEsol": -1.93, "RPBE": -2.18}, "at_this_coverage": {"r²SCAN": {"J_m2": -0.47, "percent_of_the_clean_work": -12.0}}, "agreement": "The methods agree on the sign. In r²SCAN, PBEsol and RPBE it lowers the work of this parting, which isn't the easiest. They span 0.41 eV, or 18% of the largest."}}, "structure": {"about": "The lowest form at the boundary, relaxed in r²SCAN, in Å, from the guest outwards. The boundary is normal to z.", "cell": [[8.1, 4.96, 0.0], [-8.1, 4.96, 0.0], [0.0, 0.0, 25.951]], "atoms": "S 0.00 0.00 0.00; Ni 0.00 -0.94 -2.01; Ni -1.97 0.70 -0.84; Ni 1.97 0.69 -0.84; Ni 0.00 2.40 0.19; Ni 0.00 -2.45 0.23; Al 0.00 -0.21 2.60; Al 0.00 1.59 -2.16; Ni 2.19 -1.01 1.51; Ni -2.19 -1.01 1.51; Al -2.08 -1.81 -0.91; Al 2.08 -1.82 -0.91; Al -2.07 1.53 1.49; Al 2.07 1.53 1.50; Ni 0.00 2.33 2.72; Ni 0.00 -2.63 2.74; Al -2.02 -0.13 -3.26; Al 2.02 -0.13 -3.26; Al -2.02 3.18 -0.93; Al 2.02 3.18 -0.93; Al 0.00 -3.41 -2.07; Al -4.06 -0.12 0.16; Al 4.06 -0.12 0.16; Al -2.01 -3.45 1.47; Al 2.02 -3.45 1.47; Ni -2.00 0.65 3.77; Ni 2.00 0.65 3.77; Ni 0.00 0.70 -4.43; Ni -2.03 2.36 -3.29; Ni 2.03 2.36 -3.29; Ni 0.00 4.02 -2.10; Ni -2.03 -2.61 -3.25; Ni 2.03 -2.61 -3.26; Ni -4.06 -0.98 -2.13; Ni 4.06 -0.98 -2.13; Ni -4.03 2.39 0.22; Ni 4.03 2.39 0.22; Al -2.02 -1.82 3.85; Al 2.02 -1.82 3.85; Al 0.00 -1.77 -4.41; Al -4.02 1.52 -2.09; Al 4.02 1.52 -2.09; Al 0.00 4.88 0.17; Al -4.08 -0.15 2.78; Al 4.08 -0.15 2.78; Ni 0.00 -0.99 5.01; Al 0.00 1.48 5.01; Al -2.02 3.14 3.85; Al 2.02 3.14 3.85; Ni -4.05 2.36 2.75; Ni 4.05 2.36 2.75; Al 0.00 3.20 -4.46; Al 0.00 4.78 2.78; Ni -4.04 0.69 -4.42; Ni 4.05 0.69 -4.42; Ni -2.02 -0.94 -5.62; Ni 2.02 -0.94 -5.62; Al 0.00 -3.47 5.04; Ni 0.00 -4.26 -4.40; Al -2.02 1.53 -5.61; Al 2.03 1.53 -5.61; Ni -6.06 0.70 -0.90; Ni 6.06 0.70 -0.90; Al -4.04 -1.79 -4.45; Al 4.05 -1.79 -4.45; Ni -6.09 -0.97 1.46; Ni 6.09 -0.97 1.46; Ni 0.00 3.94 5.05; Al -2.02 -0.17 6.18; Al 2.02 -0.17 6.17; Ni -4.05 -1.01 5.05; Ni 4.06 -1.01 5.05; Al -4.04 1.49 5.03; Al 4.04 1.49 5.03; Al 0.00 -0.13 -6.78; Al -2.02 -3.43 -5.59; Al 2.03 -3.43 -5.59; Al -6.07 -0.12 -3.26; Al 6.07 -0.12 -3.26; Ni -2.01 2.31 6.20; Ni 2.02 2.31 6.20; Ni -2.03 -2.65 6.20; Ni 2.03 -2.65 6.20; Ni 0.00 2.36 -6.78; Ni -6.08 0.67 3.83; Ni 6.08 0.67 3.83; Ni 0.00 -2.60 -6.76; Ni 0.00 0.65 7.34; Al 0.00 -1.81 7.36; Al -4.04 -0.13 -6.78; Al 4.05 -0.13 -6.78; Al 0.00 3.14 7.38; Ni -2.02 0.71 -7.93; Ni 2.03 0.71 -7.93; Ni -4.05 2.36 -6.78; Ni 4.06 2.36 -6.78; Ni -6.07 -0.94 -5.62; Al 0.00 4.84 -6.78; Ni 6.07 -0.94 -5.62; Al -2.02 -1.79 -7.95; Al 2.02 -1.79 -7.95; Ni -4.04 0.65 7.34; Ni 4.04 0.65 7.34; Ni 0.00 -4.30 7.36; Al -4.05 -1.82 7.38; Al 4.06 -1.82 7.38; Al -6.08 -0.17 6.20; Al 6.08 -0.17 6.20; Al -2.03 3.17 -7.95; Al 2.03 3.17 -7.95; Ni -2.02 -0.97 8.55; Ni 2.02 -0.97 8.55; Al -2.02 1.51 8.53; Al 2.02 1.51 8.53; Ni 0.00 -0.97 -9.15; Al 0.00 1.52 -9.13; Al -2.03 -3.45 8.53; Al 2.03 -3.45 8.53; Al 0.00 -0.15 9.71; Al 0.00 -3.44 -9.12; Ni 0.00 3.99 -9.15; Ni 0.00 2.34 9.71; Ni -6.07 0.71 -7.92; Ni 6.08 0.71 -7.92; Ni 0.00 -2.62 9.70; Ni -4.05 -0.97 -9.16; Ni 4.05 -0.98 -9.15; Al -4.05 1.52 -9.12; Al 4.05 1.52 -9.12; Al -2.02 -0.14 -10.20; Al 2.03 -0.14 -10.20; Al -4.04 -0.15 9.72; Al 4.05 -0.15 9.71; Ni -6.07 -0.96 8.57; Ni 6.08 -0.96 8.57; Ni -2.02 2.30 -10.25; Ni 2.03 2.30 -10.25; Ni -4.05 2.34 9.71; Ni 4.05 2.34 9.71; Ni -2.02 -2.66 -10.25; Ni 2.03 -2.66 -10.25; Al 0.00 4.82 9.72; Ni -2.02 0.69 10.86; Ni 2.03 0.69 10.86; Al -2.02 -1.80 10.88; Al 2.03 -1.80 10.88; Al -2.02 3.16 10.88; Al 2.03 3.16 10.88; Ni 0.00 0.70 -11.51; Al 0.00 -1.79 -11.51; Al -6.07 -0.14 -10.20; Al 6.08 -0.14 -10.20; Al 0.00 3.17 -11.51; Ni 0.00 -0.98 12.09; Al 0.00 1.51 12.06; Ni -4.05 0.70 -11.51; Ni 4.05 0.70 -11.51; Ni 0.00 -4.26 -11.51; Al -4.05 -1.79 -11.51; Al 4.05 -1.79 -11.51; Ni -6.07 0.69 10.86; Ni 6.07 0.69 10.86; Al 0.00 -3.45 12.06; Ni 0.00 3.98 12.09; Ni -4.05 -0.98 12.09; Ni 4.05 -0.98 12.09; Al -4.05 1.51 12.06; Al 4.05 1.51 12.06; Al -2.02 -0.14 -12.81; Al 2.03 -0.14 -12.81; Ni -2.02 2.30 -12.77; Ni 2.03 2.30 -12.77; Ni -2.02 -2.66 -12.77; Ni 2.03 -2.66 -12.77; Al -6.07 -0.14 -12.81; Al 6.08 -0.14 -12.81"}, "run_times": ["relaxations with the learned potential PET-MAD, which propose the guest's sites, 3 runs (128 to 176 atoms): 72 to 178 s each on 16 vCPUs (AMD EPYC, Intel Xeon).", "r²SCAN relaxation, 9 runs (128 to 176 atoms): 86 to 533 s each on 8 vCPUs (AMD EPYC).", "r²SCAN single point, with a search for lower electronic states, in the DFT code, 5 runs (128 to 176 atoms): 30 to 80 s each on one H200.", "r²SCAN single point, with a search for lower electronic states, in the DFT code (128 atoms): 279 s on 16 vCPUs (AMD EPYC).", "PBEsol stresses of the perfect crystal, for its lattice, in the DFT code (2 atoms): 5 s on 16 vCPUs (AMD EPYC).", "PBEsol single point, with a search for lower electronic states, in the DFT code, 4 runs (128 to 176 atoms): 56 to 456 s each on 16 vCPUs (AMD EPYC).", "RPBE stresses of the perfect crystal, for its lattice, in the DFT code (2 atoms): 7 s on 16 vCPUs (AMD EPYC).", "RPBE single point, with a search for lower electronic states, in the DFT code, 5 runs (128 to 176 atoms): 67 to 403 s each on 16 vCPUs (AMD EPYC).", "r²SCAN single point, with a search for lower electronic states, in the DFT code, 4 runs (176 atoms): 49 to 73 s each on one H100.", "PBEsol single point, with a search for lower electronic states, in the DFT code (176 atoms): 25 s on one H200.", "r²SCAN relaxation, 4 runs (176 atoms): 14 to 22 s each on one H200.", "r²SCAN relaxation, 3 runs (176 atoms): 13 to 14 s each on one H100.", "PBEsol single point, with a search for lower electronic states, in the DFT code, 2 runs (176 atoms): 30 to 31 s each on one H100.", "RPBE single point, with a search for lower electronic states, in the DFT code (176 atoms): 27 s on one H100.", "RPBE single point, with a search for lower electronic states, in the DFT code (176 atoms): 31 s on one H200."]}